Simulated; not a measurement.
{"formula": "Li4Y3PuTe8", "space_group": "R-3m", "property": "magnetic ordering temperature, exchange couplings and magnons", "method": {"name": "r²SCAN+rVV10 fit to collinear orders' energies, with a classical Monte Carlo", "program": "The DFT code and UppASD 6.0.2", "known_error": "Our tests had too few crystals with such spins to give its error."}, "notes": ["These values belong to the calculated collinear order, which may well not be the real one, and another order would have others.", "The couplings are from the energies of collinear orders, with the relaxed crystal held. 6 runs were made, in cells of up to 32 atoms. The k-meshes have 24 to 25 points.", "The Curie–Weiss temperature is much rougher than an ordering temperature, and can have the wrong sign where couplings compete.", "With the same couplings, quantum spins S would have mean-field and Curie–Weiss temperatures (S + 1)/S times as large as these classical ones.", "The remaining notes are on the crystal's structure and ground state.", "A partly filled 5f shell has several states in r²SCAN, and a calculation can end in one that is up to 0.1 eV per atom above the lowest, with another gap and another ranking of the magnetic orders.", "With moments on an open 5f shell, the gap in r²SCAN+rVV10 was typically one to two thirds of HSE06's in our tests, both without spin–orbit coupling, which may narrow them.", "r²SCAN+rVV10 can choose the wrong magnetic order, or give one to a crystal that really has none."], "caution": "Some of these results are doubtful; see the notes after them.", "values": {"curie_temperature_K": null}, "structure": {"cell": {"a": 8.702, "c": 21.033}, "sites": [["Li", "3a", 0, 0, 0], ["Li", "9e", 0.5, 0, 0], ["Y", "9d", 0.5, 0, 0.5], ["Pu", "3b", 0, 0, 0.5], ["Te", "6c", 0, 0, 0.2516], ["Te", "18h", 0.1643, 0.8357, 0.0811]], "relaxed_in": "r²SCAN+rVV10", "starting_structure": "a calculated one from the Alexandria database"}, "ground_state": {"method": "r²SCAN+rVV10", "program": "dft", "energy_above_hull_meV_per_atom": 2, "magnetic_order": "ferromagnetic", "kind_of_order_is_decided_in_this_method": false}, "notes_on_the_results": {"notes": ["The fit is too poor for any of the figures below to be given as a value. Such a misfit comes from couplings of more than two spins, from orbitals that are filled differently in different orders, or from longer couplings than could be fitted.", "They are fitted to E = −Σ J e·e over pairs of unit vectors, so a positive J favours parallel spins. There are 2 couplings, out to 8.7 Å, which take in those of longer bonds. Of the couplings, 1 is too small to tell from none, and taken as none. The fit misses the energies by 1.5 meV per spin, where those energies span 3.2 meV per spin. The spins are Pu 5.0 μB, by the orders' net moments. Spin–orbit coupling is left out, and the functional describes the f moments of Pu badly, so what follows may be far from the truth.", "The chief couplings in meV, each with the first atom's number of such neighbours: Pu–Pu +0.32 (6 at 8.70 Å).", "All of one atom's couplings add up to: Pu +1.95 meV.", "In the model this order is stable against every small turn, so no spiral, canting or other order lies lower.", "In a classical Monte Carlo (UppASD) it orders at 3.6 K, against 7.5 K in mean field. In one direction its order has next to no stiffness, since its layers or chains are hardly coupled or since couplings cancel, and a lone layer or chain of such spins never quite orders. So the Monte Carlo's figure is only an estimate: the temperature at which the order spreads across the finite sample that was simulated, or across one of its layers. Whether and where the real crystal orders would depend on its anisotropy and on quantum fluctuations, which are left out. The Curie–Weiss temperature is +7.5 K for these classical spins.", "Magnons, by UppASD's linear spin-wave theory without anisotropy: their band is 1.2 meV wide, and the long waves depend too much on distant couplings to be settled.", "The remaining notes are on the crystal's structure and ground state.", "The ground state's moments on plutonium are the spins alone, without the orbital moments that spin–orbit coupling brings. The real moments on plutonium, and their order, may be quite different, or they may vanish.", "The magnetic order is undecided, since the lowest states are too close to rank with confidence."]}, "run_times": {"this_property": ["r²SCAN+rVV10 single point, 6 runs (32 atoms, spin-polarised): from 56 s (24 k-points) to 7.4 min (25 k-points) on 16 vCPUs, summing to 21 min.", "UppASD, classical Heisenberg Monte Carlo temperature scan with the model's ground state and spin waves (1 spin and 3 couplings per cell, supercells of some thousands of spins): 20 s on 16 vCPUs (AMD EPYC).", "Together these used 5.8 vCPU-hours."]}}